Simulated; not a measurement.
{"formula": "Sr8P2N3", "space_group": "C2/m", "property": "plasma frequency and Fermi velocity", "method": {"name": "r²SCAN+rVV10", "program": "The DFT code and BoltzTraP2 26.3.1", "known_error": "In our tests on 28 metals, its plasma frequencies missed the measured ones by 13% in the median and were mostly too high, most of all in the magnets Fe and FeSn, at 1.7 and 2.6 times the measured."}, "notes": ["BoltzTraP2 interpolated the bands from 452 irreducible k-points. The sums over the Fermi surface are at 300 K, without spin–orbit coupling. The plasma frequency is Drude's, unscreened. All electrons are taken to have one mean free path λ, which isn't calculated. Correlations that make electrons heavier are left out.", "These are the figures of the magnetic order that is given, and can change much with that order.", "The remaining notes are on the crystal's structure and ground state.", "r²SCAN+rVV10 can give a metal moments that are too large, or that the real one lacks, and can choose the wrong order."], "caution": "Some of these results are doubtful; see the notes after them.", "values": {"plasma_frequency_eV": 0.92, "rms_fermi_velocity_1e5_m_per_s": 2.94, "resistivity_times_mean_free_path_1e-16_ohm_m2": 208, "lowest_plasma_frequency_eV": 0.76, "highest_plasma_frequency_eV": 1.07, "resistivity_times_mean_free_path_along_best_axis_1e-16_ohm_m2": 127, "resistivity_times_mean_free_path_along_worst_axis_1e-16_ohm_m2": 421, "spin_polarisation_of_current_percent": -42}, "structure": {"cell": {"a": 14.854, "b": 7.752, "c": 6.714, "beta": 108.77}, "sites": [["Sr", "4i", 0.096, 0, 0.4038], ["Sr", "4i", 0.3943, 0, 0.557], ["Sr", "8j", 0.1058, 0.2297, 0.8983], ["P", "4i", 0.2616, 0, 0.8208], ["N", "2a", 0, 0, 0], ["N", "4h", 0, 0.2562, 0.5]], "relaxed_in": "r²SCAN+rVV10", "starting_structure": "a calculated one from the Alexandria database"}, "ground_state": {"method": "r²SCAN+rVV10", "program": "dft", "energy_above_hull_meV_per_atom": 98, "magnetic_order": "ferromagnetic", "kind_of_order_is_decided_in_this_method": false}, "notes_on_the_results": {"notes": ["The plasma frequency is 1.07 eV at 11° from a, 0.90 along b and 0.76 at 11° from the normal to the ab plane, with a root mean square of 0.92.", "The resistivity times λ is 127 × 10⁻¹⁶ Ω m² at 3° from a, 240 along b and 421 at 3° from the normal to the ab plane, with a harmonic mean of 208.", "The mean plasma frequency is 0.50 eV for the majority spin and 0.77 eV for the minority spin, which add in squares. In these sums the two spins have 0.09 and 0.02 states per eV and atom, with root-mean-square velocities of 1.77 and 5.63 × 10⁵ m/s. With one relaxation time, the current's spin polarisation is 42%, in favour of the minority spin.", "In this method it has few carriers, whose number rests on a slight overlap of the bands, so these figures are only rough.", "The remaining notes are on the crystal's structure and ground state.", "The magnetic order is undecided, since no order with opposed spins was tried."]}, "run_times": {"this_property": ["r²SCAN+rVV10 single point with band energies, 5 runs (13 atoms, 270 k-points, spin-polarised): from 39 s (bands at 66 k-points) to 62 s (bands at 452 k-points) on 16 vCPUs, summing to 4.2 min.", "BoltzTraP2, band interpolation and Boltzmann transport, 3 runs (13 atoms, 3 bands): from 2 s (66 irreducible k-points) to 3 s (452 irreducible k-points) on 4 vCPUs, summing to 8 s.", "Together these used 67 vCPU-minutes."]}}